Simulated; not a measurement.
{"material": "amorphous B₀.₉Ti₀.₁O₁.₅₅ on InGaAs₂", "family": "amorphous insulators on silicon, germanium and other cubic channels", "design": {"channel": "InGaAs2", "host": "B", "guest": "Ti", "share": 0.1, "nitrogen": 0}, "what": "one periodic stack of amorphous B₀.₉Ti₀.₁O₁.₅₅ and InGaAs₂(001), with two interfaces", "formula": "Ga24In24Ti7As40B62O119", "method": "A stack is periodic, with two abrupt interfaces on InGaAs₂(001), and has no native oxide, interlayer, hydrogen or fixed charge. Both of the channel's faces end in Ga and In. The insulator has just enough extra anions to take the electrons of the faces' cut bonds. The channel is an unstrained, ordered cell of eight atoms, and not a random alloy. The insulator was melted and quenched between the faces by the learned potential PET-MAD, with every mass set to 25 u, under restraints that keep the channel whole, its back bonds free of anions, the anions apart and the film unpolarised. Then r²SCAN relaxed it for up to about eight steps at one k-point, with the channel's inner planes held, and lined up the two sides by the potentials at their atoms. The insulator's edges are medians over 6 cells of the glass alone, which PET-MAD quenched and r²SCAN relaxed. They are from PBE0 with 1/ε∞ of exact exchange, in one snapshot of PET-MAD's zero-point and 300 K vibrations. The channel's edges are HSE06's at r²SCAN's lattice, with the valence edge raised as spin–orbit coupling raises r²SCAN's. The code is our DFT code, but for the channel's lattice and spin–orbit shift and the glass's ε∞, which are VASP's.", "check_against_measurements": {"summary": "This method failed its check, against internal photoemission from one group on 12 channels and photoemission from seven groups on silicon. Between channels, a change in the insulator's conduction edge over the channel's valence edge was 0.68 eV off (root mean square), where 0.5 was allowed and predicting no change gives 0.70. A change of insulator was 0.69 eV off for electrons, against 0.64, and 0.87 for holes, against 0.92. Without silica, both were about twice as far off as predicting no change. Against internal photoemission, the conduction edges of insulators other than silica lay 0.5 eV too low on silicon, on average, and 0.5 eV too high on germanium. Barriers for holes were 0.7 eV too high on average, and Al₂O₃'s and HfO₂'s on silicon 0.9 to 2.3 eV too high. Nine of the alloy channels weren't compared, SiGe among them. The channel's gap, which the barrier for electrons subtracts, is unchecked, as are the density, the permittivity and the bonds.", "properties": {}}, "caveats": ["The potential feels no long-range field, and it sets where the ions near the interface end up, and so the interface's dipole. Melting eight pairs again in r²SCAN moved their mean barriers by up to 0.7 eV, and the standard errors leave that out.", "A stack has a gap if r²SCAN gives it over 0.3 eV at its one k-point. The others are averaged in, and the mean is unsound if they are the majority.", "By our own rule, a cell is partly crystallised if its cations' strongest Bragg peak is over half a perfect crystal's. Glassy ones have 0.15 to 0.4 of it, and some lie between.", "The hybrid's gaps of these glasses can miss those of real films by about 2 eV either way. Silica's is 9.9 eV against a measured 8.9 (Afanas'ev and Stesmans, 2000)."], "this_stack": {"electron_barrier_ev": 3.446, "hole_barrier_ev": 4.705, "r2scan_gap_at_one_k_point_ev": 1.543}, "mean_of_all_stacks": {"electron_barrier_ev": 3.968, "hole_barrier_ev": 4.183, "percent_with_a_gap": 100.0}, "partly_crystallised": false, "strongest_bragg_peak_of_the_cations": 0.113, "mean_atom_of_the_channel_faces": {"bonds_to_insulator_anions": 2.25, "bonds_to_insulator_cations": 0.062, "bonds_along_the_face": 0.0, "share_with_under_four_bonds": 0.062}, "largest_force_left_ev_angstrom": 0.213, "quench_ps": 14.1, "structure_from_learned_potential": {"lattice_angstrom": [[11.782, 0.0, 0.0], [0.0, 11.782, 0.0], [0.0, 0.0, 34.812]], "sites_fractional": [["Ga", 0.0041, 0.9992, 0.4128], ["In", 0.2489, 0.2747, 0.4274], ["Ga", 0.9969, 0.5071, 0.4142], ["In", 0.2648, 0.7892, 0.42], ["Ga", 0.4589, 0.025, 0.4253], ["In", 0.768, 0.2361, 0.4308], ["Ga", 0.4962, 0.4836, 0.4175], ["In", 0.756, 0.7939, 0.4298], ["As", 0.1157, 0.378, 0.3776], ["As", 0.379, 0.152, 0.3778], ["As", 0.1098, 0.8648, 0.3742], ["As", 0.3905, 0.6359, 0.3823], ["As", 0.6207, 0.3598, 0.3808], ["As", 0.8917, 0.1385, 0.3775], ["As", 0.6026, 0.8879, 0.3843], ["As", 0.8693, 0.6397, 0.3839], ["Ga", 0.0038, 0.2549, 0.3354], ["In", 0.2544, 0.0061, 0.3384], ["Ga", 0.9916, 0.7417, 0.336], ["In", 0.2561, 0.5076, 0.3386], ["Ga", 0.5055, 0.2551, 0.336], ["In", 0.7486, 0.002, 0.3405], ["Ga", 0.5081, 0.7561, 0.3387], ["In", 0.7445, 0.4977, 0.34], ["As", 0.1151, 0.125, 0.2961], ["As", 0.385, 0.375, 0.2961], ["As", 0.1151, 0.625, 0.2961], ["As", 0.385, 0.875, 0.2961], ["As", 0.6151, 0.125, 0.2961], ["As", 0.885, 0.375, 0.2961], ["As", 0.6151, 0.625, 0.2961], ["As", 0.885, 0.875, 0.2961], ["Ga", 0.0, 0.0, 0.2538], ["In", 0.25, 0.25, 0.2538], ["Ga", 0.0, 0.5, 0.2538], ["In", 0.25, 0.75, 0.2538], ["Ga", 0.5, 0.0, 0.2538], ["In", 0.75, 0.25, 0.2538], ["Ga", 0.5, 0.5, 0.2538], ["In", 0.75, 0.75, 0.2538], ["As", 0.1151, 0.375, 0.2115], ["As", 0.385, 0.125, 0.2115], ["As", 0.1151, 0.875, 0.2115], ["As", 0.385, 0.625, 0.2115], ["As", 0.6151, 0.375, 0.2115], ["As", 0.885, 0.125, 0.2115], ["As", 0.6151, 0.875, 0.2115], ["As", 0.885, 0.625, 0.2115], ["Ga", 0.0, 0.25, 0.1692], ["In", 0.25, 0.0, 0.1692], ["Ga", 0.0, 0.75, 0.1692], ["In", 0.25, 0.5, 0.1692], ["Ga", 0.5, 0.25, 0.1692], ["In", 0.75, 0.0, 0.1692], ["Ga", 0.5, 0.75, 0.1692], ["In", 0.75, 0.5, 0.1692], ["As", 0.1151, 0.125, 0.1269], ["As", 0.385, 0.375, 0.1269], ["As", 0.1151, 0.625, 0.1269], ["As", 0.385, 0.875, 0.1269], ["As", 0.6151, 0.125, 0.1269], ["As", 0.885, 0.375, 0.1269], ["As", 0.6151, 0.625, 0.1269], ["As", 0.885, 0.875, 0.1269], ["Ga", 0.9995, 0.0066, 0.0825], ["In", 0.2503, 0.2472, 0.0827], ["Ga", 0.9989, 0.5057, 0.0832], ["In", 0.2471, 0.7511, 0.0855], ["Ga", 0.5069, 0.9989, 0.0858], ["In", 0.751, 0.2494, 0.0834], ["Ga", 0.4991, 0.502, 0.0874], ["In", 0.7587, 0.7449, 0.0851], ["As", 0.1081, 0.3753, 0.0422], ["As", 0.4038, 0.1281, 0.0427], ["As", 0.1291, 0.8861, 0.0406], ["As", 0.3776, 0.6153, 0.0469], ["As", 0.6207, 0.3924, 0.0449], ["As", 0.8794, 0.1252, 0.0378], ["As", 0.6266, 0.8746, 0.0453], ["As", 0.8967, 0.64, 0.0385], ["Ga", 0.9725, 0.2757, 0.9979], ["In", 0.3023, 0.9736, 0.0022], ["Ga", 0.0366, 0.7558, 0.995], ["In", 0.2534, 0.4838, 0.0003], ["Ga", 0.5061, 0.2743, 0.0028], ["In", 0.7571, 0.9833, 0.9953], ["Ga", 0.503, 0.7414, 0.0126], ["In", 0.7366, 0.5296, 0.001], ["O", 0.6582, 0.107, 0.6999], ["B", 0.5105, 0.671, 0.712], ["O", 0.687, 0.1804, 0.8499], ["O", 0.0415, 0.9589, 0.8374], ["O", 0.6314, 0.1352, 0.4439], ["O", 0.71, 0.1695, 0.9161], ["O", 0.8784, 0.9402, 0.4381], ["B", 0.2492, 0.9297, 0.7664], ["O", 0.2632, 0.7082, 0.6362], ["B", 0.8416, 0.4977, 0.8788], ["B", 0.2904, 0.4634, 0.4701], ["O", 0.8575, 0.583, 0.5796], ["B", 0.3298, 0.3216, 0.9479], ["B", 0.9808, 0.9193, 0.6409], ["O", 0.5692, 0.7023, 0.8273], ["B", 0.3224, 0.0541, 0.7112], ["B", 0.0814, 0.5049, 0.7481], ["O", 0.2286, 0.7488, 0.9306], ["B", 0.1694, 0.3897, 0.694], ["B", 0.8751, 0.3841, 0.6802], ["O", 0.5442, 0.253, 0.7283], ["O", 0.2966, 0.1653, 0.7325], ["B", 0.74, 0.9539, 0.8427], ["B", 0.0884, 0.7289, 0.851], ["O", 0.8199, 0.6739, 0.8043], ["B", 0.5422, 0.2107, 0.7652], ["O", 0.8406, 0.3987, 0.7195], ["O", 0.8849, 0.4588, 0.6524], ["O", 0.8755, 0.3776, 0.9747], ["O", 0.6282, 0.0547, 0.9657], ["O", 0.0908, 0.4178, 0.7214], ["B", 0.666, 0.4327, 0.4781], ["O", 0.036, 0.5114, 0.4627], ["O", 0.6537, 0.6968, 0.4814], ["O", 0.7295, 0.0008, 0.8781], ["O", 0.5924, 0.6471, 0.9807], ["B", 0.4507, 0.8292, 0.9391], ["O", 0.2238, 0.9023, 0.6519], ["O", 0.2787, 0.1364, 0.4616], ["O", 0.9876, 0.5173, 0.7687], ["B", 0.6434, 0.1571, 0.9488], ["O", 0.4164, 0.0579, 0.6874], ["O", 0.2525, 0.278, 0.7849], ["O", 0.6389, 0.1877, 0.7841], ["B", 0.3323, 0.215, 0.7669], ["B", 0.0926, 0.2019, 0.8702], ["O", 0.9888, 0.0728, 0.7849], ["B", 0.224, 0.7886, 0.6604], ["Ti", 0.9527, 0.4927, 0.6063], ["O", 0.4206, 0.8375, 0.9782], ["B", 0.2513, 0.8449, 0.5143], ["B", 0.7322, 0.7408, 0.5066], ["O", 0.9736, 0.3622, 0.5815], ["B", 0.2895, 0.0295, 0.5454], ["B", 0.617, 0.8931, 0.7736], ["O", 0.7148, 0.019, 0.8106], ["O", 0.3233, 0.1247, 0.8767], ["B", 0.3958, 0.3966, 0.5819], ["B", 0.4969, 0.789, 0.8193], ["B", 0.5776, 0.1898, 0.6975], ["O", 0.5724, 0.582, 0.7245], ["B", 0.6465, 0.9962, 0.7109], ["B", 0.911, 0.647, 0.8297], ["B", 0.2319, 0.2717, 0.8238], ["O", 0.177, 0.9154, 0.8974], ["B", 0.9988, 0.342, 0.5438], ["O", 0.6355, 0.4053, 0.5147], ["O", 0.5018, 0.5535, 0.7886], ["O", 0.1169, 0.0207, 0.4485], ["B", 0.8616, 0.4487, 0.9431], ["B", 0.2308, 0.0391, 0.449], ["O", 0.5943, 0.5549, 0.9208], ["O", 0.4588, 0.6748, 0.4717], ["O", 0.3865, 0.779, 0.8315], ["B", 0.1367, 0.8097, 0.9141], ["O", 0.512, 0.7382, 0.9258], ["O", 0.5926, 0.518, 0.4601], ["B", 0.5643, 0.6464, 0.9419], ["O", 0.689, 0.4996, 0.7717], ["O", 0.8847, 0.8692, 0.6537], ["O", 0.0168, 0.3065, 0.4661], ["O", 0.0565, 0.4197, 0.523], ["B", 0.9583, 0.2323, 0.4888], ["B", 0.3517, 0.6649, 0.4841], ["O", 0.4371, 0.1953, 0.7818], ["O", 0.9005, 0.2187, 0.7517], ["O", 0.5986, 0.9706, 0.7455], ["O", 0.8301, 0.6378, 0.7186], ["O", 0.2918, 0.5664, 0.4881], ["O", 0.2862, 0.7663, 0.485], ["B", 0.2809, 0.775, 0.8178], ["O", 0.9471, 0.9435, 0.8994], ["O", 0.5964, 0.254, 0.962], ["O", 0.4956, 0.4096, 0.5623], ["O", 0.2108, 0.0717, 0.6882], ["O", 0.2216, 0.4724, 0.6723], ["O", 0.0669, 0.7447, 0.8879], ["O", 0.3676, 0.1077, 0.5561], ["O", 0.7409, 0.6993, 0.5423], ["O", 0.7276, 0.502, 0.8725], ["B", 0.0687, 0.0097, 0.8034], ["B", 0.9486, 0.8968, 0.9354], ["O", 0.1804, 0.7575, 0.6962], ["B", 0.6209, 0.5278, 0.8839], ["B", 0.7632, 0.7784, 0.8051], ["Ti", 0.2988, 0.0019, 0.9087], ["O", 0.3951, 0.6751, 0.7199], ["B", 0.6541, 0.8056, 0.6783], ["O", 0.0447, 0.2154, 0.9566], ["B", 0.6787, 0.1304, 0.815], ["B", 0.8826, 0.2848, 0.7213], ["O", 0.3568, 0.2886, 0.5878], ["O", 0.1986, 0.7294, 0.8377], ["O", 0.3841, 0.1182, 0.623], ["B", 0.8116, 0.7996, 0.634], ["B", 0.6195, 0.0547, 0.472], ["Ti", 0.2542, 0.6945, 0.7358], ["O", 0.1492, 0.8273, 0.5308], ["O", 0.0052, 0.71, 0.8242], ["B", 0.372, 0.1744, 0.5888], ["O", 0.1291, 0.2224, 0.8331], ["O", 0.0427, 0.9843, 0.6667], ["B", 0.5586, 0.6179, 0.4868], ["O", 0.3193, 0.9357, 0.5226], ["O", 0.6816, 0.9155, 0.686], ["O", 0.1926, 0.2784, 0.6869], ["O", 0.0916, 0.5564, 0.6111], ["O", 0.2983, 0.5707, 0.9518], ["O", 0.214, 0.3259, 0.9555], ["O", 0.2005, 0.3908, 0.474], ["O", 0.2607, 0.8118, 0.7781], ["O", 0.8909, 0.1487, 0.4724], ["O", 0.2715, 0.062, 0.9537], ["O", 0.0478, 0.839, 0.9469], ["O", 0.8332, 0.776, 0.5964], ["O", 0.9474, 0.9781, 0.5275], ["B", 0.5538, 0.4664, 0.5347], ["B", 0.4392, 0.131, 0.657], ["B", 0.1267, 0.2668, 0.9372], ["O", 0.5557, 0.7593, 0.6923], ["O", 0.5246, 0.9897, 0.4706], ["O", 0.5385, 0.522, 0.8558], ["O", 0.5335, 0.5756, 0.5242], ["B", 0.5887, 0.5421, 0.7615], ["O", 0.3134, 0.9578, 0.736], ["B", 0.2207, 0.6542, 0.9527], ["O", 0.7044, 0.0317, 0.4984], ["Ti", 0.2344, 0.5542, 0.6286], ["B", 0.9962, 0.1518, 0.7561], ["O", 0.8017, 0.8189, 0.4894], ["O", 0.0206, 0.1169, 0.8792], ["B", 0.0095, 0.0023, 0.8731], ["O", 0.1743, 0.994, 0.7859], ["O", 0.5246, 0.208, 0.6623], ["O", 0.3111, 0.3061, 0.8496], ["O", 0.1761, 0.5764, 0.7523], ["O", 0.1781, 0.0427, 0.5562], ["Ti", 0.0663, 0.9377, 0.5563], ["O", 0.39, 0.3581, 0.9795], ["B", 0.7094, 0.116, 0.8823], ["O", 0.3709, 0.4214, 0.4446], ["O", 0.8641, 0.8919, 0.9612], ["Ti", 0.8482, 0.9912, 0.4886], ["O", 0.5276, 0.8828, 0.7994], ["O", 0.0208, 0.9086, 0.6044], ["O", 0.3088, 0.9565, 0.4343], ["Ti", 0.8333, 0.5481, 0.7538], ["B", 0.3336, 0.2393, 0.8812], ["O", 0.9109, 0.5597, 0.855], ["O", 0.3343, 0.4865, 0.5957], ["O", 0.8099, 0.5496, 0.9492], ["O", 0.9026, 0.2686, 0.6822], ["B", 0.1789, 0.1832, 0.7104], ["B", 0.0716, 0.4107, 0.4825], ["B", 0.8102, 0.6862, 0.5732], ["O", 0.773, 0.8436, 0.8377], ["O", 0.8918, 0.426, 0.9053], ["B", 0.536, 0.5881, 0.8245], ["O", 0.7051, 0.8151, 0.7734], ["O", 0.3757, 0.2869, 0.9145], ["O", 0.1362, 0.2697, 0.898], ["O", 0.9584, 0.2427, 0.5279], ["O", 0.1338, 0.6413, 0.9805], ["B", 0.1568, 0.9844, 0.6683], ["O", 0.4242, 0.9121, 0.914], ["O", 0.7529, 0.3886, 0.459], ["O", 0.0859, 0.1662, 0.7332], ["O", 0.7165, 0.7537, 0.6503]]}, "structure_after_r2scan": {"lattice_angstrom": [[11.782, 0.0, 0.0], [0.0, 11.782, 0.0], [0.0, 0.0, 34.812]], "sites_fractional": [["Ga", 0.0035, 0.985, 0.4148], ["In", 0.2461, 0.2585, 0.4262], ["Ga", 0.9934, 0.4932, 0.4156], ["In", 0.2615, 0.7771, 0.4194], ["Ga", 0.4571, 0.0104, 0.4248], ["In", 0.769, 0.2235, 0.4318], ["Ga", 0.4909, 0.4712, 0.4195], ["In", 0.7572, 0.7784, 0.4281], ["As", 0.1145, 0.37, 0.3779], ["As", 0.3802, 0.143, 0.3781], ["As", 0.1097, 0.8582, 0.3734], ["As", 0.3919, 0.6282, 0.3836], ["As", 0.6192, 0.3516, 0.382], ["As", 0.8942, 0.1297, 0.379], ["As", 0.601, 0.8794, 0.3852], ["As", 0.8719, 0.6299, 0.3838], ["Ga", 0.0, 0.2507, 0.3355], ["In", 0.2516, 0.0025, 0.3384], ["Ga", 0.9891, 0.7381, 0.3356], ["In", 0.2535, 0.5042, 0.3393], ["Ga", 0.5032, 0.2524, 0.3361], ["In", 0.746, 0.9987, 0.3412], ["Ga", 0.5054, 0.7523, 0.3388], ["In", 0.7404, 0.4925, 0.3405], ["As", 0.1151, 0.125, 0.2961], ["As", 0.385, 0.375, 0.2961], ["As", 0.1151, 0.625, 0.2961], ["As", 0.385, 0.875, 0.2961], ["As", 0.6151, 0.125, 0.2961], ["As", 0.885, 0.375, 0.2961], ["As", 0.6151, 0.625, 0.2961], ["As", 0.885, 0.875, 0.2961], ["Ga", 0.0, 0.0, 0.2538], ["In", 0.25, 0.25, 0.2538], ["Ga", 0.0, 0.5, 0.2538], ["In", 0.25, 0.75, 0.2538], ["Ga", 0.5, 0.0, 0.2538], ["In", 0.75, 0.25, 0.2538], ["Ga", 0.5, 0.5, 0.2538], ["In", 0.75, 0.75, 0.2538], ["As", 0.1151, 0.375, 0.2115], ["As", 0.385, 0.125, 0.2115], ["As", 0.1151, 0.875, 0.2115], ["As", 0.385, 0.625, 0.2115], ["As", 0.6151, 0.375, 0.2115], ["As", 0.885, 0.125, 0.2115], ["As", 0.6151, 0.875, 0.2115], ["As", 0.885, 0.625, 0.2115], ["Ga", 0.0, 0.25, 0.1692], ["In", 0.25, 0.0, 0.1692], ["Ga", 0.0, 0.75, 0.1692], ["In", 0.25, 0.5, 0.1692], ["Ga", 0.5, 0.25, 0.1692], ["In", 0.75, 0.0, 0.1692], ["Ga", 0.5, 0.75, 0.1692], ["In", 0.75, 0.5, 0.1692], ["As", 0.1151, 0.125, 0.1269], ["As", 0.385, 0.375, 0.1269], ["As", 0.1151, 0.625, 0.1269], ["As", 0.385, 0.875, 0.1269], ["As", 0.6151, 0.125, 0.1269], ["As", 0.885, 0.375, 0.1269], ["As", 0.6151, 0.625, 0.1269], ["As", 0.885, 0.875, 0.1269], ["Ga", 0.9983, 0.0054, 0.0823], ["In", 0.2497, 0.2465, 0.0828], ["Ga", 0.9987, 0.5034, 0.0836], ["In", 0.2452, 0.7524, 0.0855], ["Ga", 0.5039, 0.9998, 0.0858], ["In", 0.7509, 0.25, 0.083], ["Ga", 0.4985, 0.502, 0.0875], ["In", 0.7553, 0.7478, 0.0853], ["As", 0.1059, 0.3719, 0.0423], ["As", 0.4, 0.1267, 0.0419], ["As", 0.1212, 0.8804, 0.0402], ["As", 0.3751, 0.6142, 0.0475], ["As", 0.6161, 0.3899, 0.0444], ["As", 0.878, 0.1252, 0.0371], ["As", 0.6182, 0.8729, 0.0452], ["As", 0.8905, 0.6348, 0.0397], ["Ga", 0.968, 0.2777, 0.9973], ["In", 0.2955, 0.9689, 0.0035], ["Ga", 0.0266, 0.7422, 0.9969], ["In", 0.2545, 0.4799, 0.0016], ["Ga", 0.5054, 0.2703, 0.0018], ["In", 0.7437, 0.9879, 0.9968], ["Ga", 0.4947, 0.7409, 0.0115], ["In", 0.7274, 0.5316, 0.0013], ["O", 0.6467, 0.0332, 0.6946], ["B", 0.5027, 0.6063, 0.7119], ["O", 0.6446, 0.1339, 0.8405], ["O", 0.0282, 0.9524, 0.8408], ["O", 0.6321, 0.1249, 0.4454], ["O", 0.6388, 0.1406, 0.906], ["O", 0.8767, 0.9193, 0.4378], ["B", 0.2256, 0.8984, 0.7658], ["O", 0.2558, 0.6716, 0.6348], ["B", 0.8279, 0.4788, 0.8799], ["B", 0.2793, 0.4446, 0.4702], ["O", 0.8505, 0.5234, 0.5632], ["B", 0.3289, 0.3253, 0.9462], ["B", 0.9683, 0.8688, 0.6414], ["O", 0.5512, 0.6346, 0.8208], ["B", 0.304, 0.0148, 0.7082], ["B", 0.0753, 0.4766, 0.7471], ["O", 0.2069, 0.736, 0.9292], ["B", 0.158, 0.3571, 0.6923], ["B", 0.8755, 0.3637, 0.6748], ["O", 0.5426, 0.1948, 0.7174], ["O", 0.288, 0.1296, 0.7283], ["B", 0.7162, 0.9119, 0.8403], ["B", 0.0686, 0.7134, 0.8519], ["O", 0.8099, 0.6355, 0.8035], ["B", 0.5416, 0.1603, 0.7552], ["O", 0.8381, 0.3786, 0.7139], ["O", 0.8818, 0.4381, 0.6467], ["O", 0.8617, 0.3778, 0.9781], ["O", 0.6106, 0.0318, 0.9631], ["O", 0.0866, 0.3863, 0.7219], ["B", 0.6599, 0.4109, 0.4801], ["O", 0.0223, 0.4888, 0.465], ["O", 0.6433, 0.6707, 0.4876], ["O", 0.6926, 0.9637, 0.8744], ["O", 0.5805, 0.6467, 0.9788], ["B", 0.4247, 0.8228, 0.9383], ["O", 0.2086, 0.8637, 0.6515], ["O", 0.2657, 0.1218, 0.4615], ["O", 0.9774, 0.4968, 0.7648], ["B", 0.6141, 0.1329, 0.9447], ["O", 0.3981, 0.0082, 0.6845], ["O", 0.2594, 0.244, 0.7819], ["O", 0.6392, 0.1317, 0.7726], ["B", 0.3318, 0.1782, 0.7618], ["B", 0.1187, 0.1842, 0.872], ["O", 0.9792, 0.0603, 0.7865], ["B", 0.2148, 0.7501, 0.6594], ["Ti", 0.9465, 0.4585, 0.5984], ["O", 0.4051, 0.8338, 0.9781], ["B", 0.2374, 0.822, 0.5128], ["B", 0.728, 0.7183, 0.5083], ["O", 0.9801, 0.3181, 0.5825], ["B", 0.2699, 0.0057, 0.5443], ["B", 0.59, 0.8312, 0.7705], ["O", 0.7037, 0.9711, 0.8062], ["O", 0.3309, 0.1189, 0.882], ["B", 0.3902, 0.361, 0.5832], ["B", 0.4732, 0.7153, 0.8128], ["B", 0.573, 0.1205, 0.6892], ["O", 0.5521, 0.5097, 0.7244], ["B", 0.6336, 0.9259, 0.7087], ["B", 0.9015, 0.6159, 0.8291], ["B", 0.245, 0.2435, 0.8213], ["O", 0.1397, 0.8973, 0.8968], ["B", 0.0051, 0.3028, 0.5442], ["O", 0.6302, 0.3767, 0.5163], ["O", 0.4938, 0.4678, 0.7894], ["O", 0.1151, 0.9882, 0.4522], ["B", 0.846, 0.4405, 0.9446], ["B", 0.2268, 0.0199, 0.4501], ["O", 0.5729, 0.5526, 0.919], ["O", 0.45, 0.6494, 0.4774], ["O", 0.3625, 0.6932, 0.8225], ["B", 0.108, 0.7883, 0.9151], ["O", 0.4908, 0.7356, 0.9247], ["O", 0.5828, 0.495, 0.464], ["B", 0.5467, 0.6445, 0.9405], ["O", 0.6856, 0.451, 0.7707], ["O", 0.8808, 0.8058, 0.6548], ["O", 0.0081, 0.2839, 0.466], ["O", 0.0509, 0.3896, 0.5241], ["B", 0.9617, 0.2014, 0.4885], ["B", 0.3399, 0.6424, 0.4853], ["O", 0.4389, 0.1547, 0.7739], ["O", 0.8997, 0.2041, 0.7483], ["O", 0.5745, 0.9083, 0.7421], ["O", 0.8015, 0.613, 0.7186], ["O", 0.2772, 0.5462, 0.489], ["O", 0.2763, 0.7454, 0.484], ["B", 0.2591, 0.7366, 0.8153], ["O", 0.9449, 0.9532, 0.9049], ["O", 0.5957, 0.2344, 0.9624], ["O", 0.4892, 0.3697, 0.5632], ["O", 0.1941, 0.0367, 0.6852], ["O", 0.204, 0.4403, 0.6692], ["O", 0.0394, 0.7228, 0.8887], ["O", 0.3445, 0.0893, 0.5535], ["O", 0.7511, 0.6938, 0.5456], ["O", 0.7152, 0.4945, 0.8744], ["B", 0.0556, 0.993, 0.8061], ["B", 0.9367, 0.8949, 0.9385], ["O", 0.1765, 0.7158, 0.6955], ["B", 0.6052, 0.5064, 0.8851], ["B", 0.745, 0.7346, 0.8048], ["Ti", 0.2643, 0.002, 0.9088], ["O", 0.3921, 0.6322, 0.7232], ["B", 0.6528, 0.7334, 0.6767], ["O", 0.0367, 0.2339, 0.9533], ["B", 0.6622, 0.0805, 0.8067], ["B", 0.8855, 0.2669, 0.7169], ["O", 0.3527, 0.2555, 0.5933], ["O", 0.1792, 0.734, 0.8413], ["O", 0.3567, 0.0718, 0.6204], ["B", 0.817, 0.7281, 0.6348], ["B", 0.6164, 0.0432, 0.4726], ["Ti", 0.2496, 0.66, 0.7358], ["O", 0.1394, 0.7974, 0.5313], ["O", 0.9928, 0.684, 0.8238], ["B", 0.3538, 0.1414, 0.5887], ["O", 0.1454, 0.1942, 0.8335], ["O", 0.026, 0.9393, 0.6668], ["B", 0.55, 0.5922, 0.4922], ["O", 0.3, 0.9175, 0.5196], ["O", 0.6793, 0.8403, 0.6882], ["O", 0.1794, 0.2459, 0.6848], ["O", 0.0832, 0.5266, 0.6044], ["O", 0.2971, 0.5712, 0.9536], ["O", 0.2125, 0.3329, 0.9527], ["O", 0.191, 0.3704, 0.4734], ["O", 0.2393, 0.7793, 0.7768], ["O", 0.8909, 0.1213, 0.4723], ["O", 0.2452, 0.0513, 0.955], ["O", 0.027, 0.8182, 0.9479], ["O", 0.861, 0.6838, 0.6018], ["O", 0.9348, 0.9493, 0.5288], ["B", 0.5469, 0.4332, 0.5369], ["B", 0.423, 0.0733, 0.6523], ["B", 0.1222, 0.2794, 0.934], ["O", 0.5548, 0.6821, 0.6889], ["O", 0.5181, 0.9836, 0.4716], ["O", 0.5263, 0.4694, 0.8583], ["O", 0.526, 0.5441, 0.5292], ["B", 0.5778, 0.4742, 0.7614], ["O", 0.2884, 0.9226, 0.7346], ["B", 0.2117, 0.6465, 0.9537], ["O", 0.7007, 0.013, 0.4986], ["Ti", 0.2222, 0.5203, 0.6252], ["B", 0.9894, 0.1301, 0.7555], ["O", 0.7928, 0.7949, 0.4878], ["O", 0.0964, 0.0829, 0.8888], ["B", 0.0445, 0.9703, 0.8817], ["O", 0.1581, 0.9638, 0.7872], ["O", 0.522, 0.1331, 0.6535], ["O", 0.3246, 0.2858, 0.8457], ["O", 0.1723, 0.5427, 0.7537], ["O", 0.1627, 0.009, 0.5596], ["Ti", 0.0523, 0.903, 0.557], ["O", 0.3885, 0.355, 0.9788], ["B", 0.6592, 0.077, 0.875], ["O", 0.3617, 0.407, 0.4446], ["O", 0.856, 0.8957, 0.9655], ["Ti", 0.8419, 0.9674, 0.4883], ["O", 0.499, 0.8155, 0.7952], ["O", 0.004, 0.8662, 0.6043], ["O", 0.3084, 0.9428, 0.4344], ["Ti", 0.8204, 0.5179, 0.7519], ["B", 0.3437, 0.2339, 0.8807], ["O", 0.9028, 0.5317, 0.8553], ["O", 0.3281, 0.4535, 0.5949], ["O", 0.7954, 0.5431, 0.9485], ["O", 0.9097, 0.2502, 0.6782], ["B", 0.168, 0.1498, 0.7079], ["B", 0.0628, 0.3867, 0.4829], ["B", 0.8178, 0.6329, 0.5694], ["O", 0.7487, 0.8, 0.8376], ["O", 0.8731, 0.408, 0.9076], ["B", 0.5222, 0.5185, 0.8236], ["O", 0.6844, 0.7633, 0.773], ["O", 0.3764, 0.2935, 0.9127], ["O", 0.1315, 0.2775, 0.8945], ["O", 0.9748, 0.2014, 0.5277], ["O", 0.1291, 0.6313, 0.9828], ["B", 0.1401, 0.9457, 0.6671], ["O", 0.3808, 0.8999, 0.9136], ["O", 0.7492, 0.3735, 0.4608], ["O", 0.08, 0.131, 0.7324], ["O", 0.7137, 0.6898, 0.6466]]}, "definitions": "The barrier for holes is the channel's valence edge less the insulator's, and that for electrons is the insulator's conduction edge less the channel's. By our own rule, the glass's valence edge passes over one filled level for every 20 anions, which in oxides usually puts it 0.2 to 0.7 eV under the highest, and with nitrogen can put it further. Its conduction edge passes over up to as many empty levels that are spread over fewer than ten atoms.", "run_times": ["r²SCAN and HSE06 on the channel's crystal in our DFT code (8 atoms): 279 s on 16 vCPUs (AMD EPYC).", "melt, quench and vibrations of the glass with PET-MAD, 6 runs (130 atoms): 2,050 to 2,421 s each on 4 vCPUs (Intel Xeon).", "r²SCAN relaxation of the glass in our DFT code, 6 runs (130 atoms): 234 to 874 s each on 16 vCPUs (AMD EPYC).", "levels of the glass in our DFT code, once with HSE06 and twice with dielectric-dependent PBE0, 6 runs (130 atoms): 256 to 439 s each on 16 vCPUs (AMD EPYC).", "melt and quench of the insulator on the channel with PET-MAD, 10 runs (276 atoms): 1,134 to 2,236 s each on 16 vCPUs (AMD EPYC).", "r²SCAN relaxation of the stack in our DFT code, 10 runs (276 atoms): 348 to 703 s each on 16 vCPUs (AMD EPYC, Intel Xeon)."]}